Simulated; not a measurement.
{"formula": "SrMoF5", "space_group": "C2/c", "property": "magnetic ground state among collinear orders", "method": {"name": "r²SCAN+U (U = 2.7 eV on Mo)", "program": "dft", "known_error": "On oxides and halides with a U in our tests, it told rightly whether a magnet has a net moment or is an antiferromagnet in 158 of 184, missed measured ordered moments by 0.3 μB on average, and gave an order to 10 of 11 that really have none. Its competing phases and elements may have used any of our builds. Put on one zero, their energies agreed within 0.13 meV per atom in nine of ten, but about one magnetic run in fifty ended in another state."}, "notes": ["The moments are spins alone, and a site's is that within a sphere whose radius is about 0.4 of its atom's shortest bond. That holds only a third to three quarters of a 4d or 5d ion's spin.", "A label such as F3 counts that element's sites, in the structure's order.", "The gap in r²SCAN+U may be too narrow, but a U on Mo or W can also open a gap in a crystal that is really a metal."], "caution": "Some of these results are doubtful; see the notes after them.", "structure": {"cell": {"a": 6.599, "b": 9.137, "c": 8.836, "beta": 125.57}, "sites": [["Sr", "4e", 0, 0.1348, 0.25], ["Mo", "4c", 0.25, 0.25, 0], ["F", "4e", 0, 0.86, 0.25], ["F", "8f", -0.0503, 0.3067, 0.0043], ["F", "8f", 0.235, 0.0666, 0.1233]], "relaxed_in": "r²SCAN+U (U = 2.7 eV on Mo)", "starting_structure": "a calculated one from the Alexandria database"}, "values": {"magnetic_order": "antiferromagnetic", "kind_of_order_is_decided_in_this_method": true, "net_moment_μB_per_formula_unit": 0.0, "site_moments_μB": {"Mo": [1.7, -1.7], "F3": [0.04, -0.04]}, "list_of_orders": [{"order": "the ground state's order (spins opposed in all of the Mo–Mo pairs at 3.67 Å and none at 5.64 Å)", "energy_meV_per_magnetic_atom": -0.6}, {"order": "spins opposed in all of the Mo–Mo pairs at 3.67 Å and all at 5.64 Å", "energy_meV_per_magnetic_atom": -0.6}, {"order": "spins opposed in all of the Mo–Mo pairs at 3.67 Å and half at 5.64 Å", "energy_meV_per_magnetic_atom": -0.6}, {"order": "spins opposed in half of the Mo–Mo pairs at 3.67 Å and none at 5.64 Å", "energy_meV_per_magnetic_atom": -0.3}, {"order": "parallel spins", "energy_meV_per_magnetic_atom": 0}]}, "ground_state": {"method": "r²SCAN+U", "program": "dft", "energy_above_hull_meV_per_atom": 51}, "notes_on_the_results": {"notes": ["By their coarse meshes of k-points, the list's energies can be several meV off.", "The lowest orders that were compared lie within 1 meV per magnetic atom of each other, so in this method the crystal would order only below about 10 K, if at all, unless other pairs of spins couple more strongly.", "The crystal's relaxation moved far from the starting structure.", "Started from a learned potential's guess instead, DFT relaxes the crystal into another form, with space group C2/c and 13.50 Å³ per atom, which is 31 meV per atom lower, and which the energy above the hull doesn't count. That form is antiferromagnetic, with moments of up to 1.72 μB within atomic spheres.", "Another structure of this formula, one built by analogy in space group C2/c too but with its atoms arranged differently, lies 26 meV per atom below the crystal.", "Spins are opposed in all of the Mo–Mo pairs at 3.67 Å. The spins form alternating (001) layers, 3.6 Å apart.", "This is the lowest state found from 15 collinear starts. The list's distances and energies, per Mo, are from rougher runs with fewer k-points, on the structure relaxed from parallel spins. With the full k-points, and relaxed only where that promised a gain, this state lies 0.6 meV per Mo below parallel spins. Relaxing this order promised next to no gain, so its structure is the one to which the parallel start relaxed. The list leaves out further states, from −0.3 up."]}}